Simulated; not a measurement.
{"formula": "Sr2MnGaTe5", "space_group": "Cmc2_1", "property": "relaxed structure and formation energy", "method": {"name": "r²SCAN+rVV10", "program": "dft"}, "notes": ["A learned potential took the relaxation's first steps, and DFT finished it. No distortion of lower symmetry was looked for, except any that an order of spins or orbitals brings, so the crystal may be unstable against one.", "The values with spin–orbit coupling rest on a further run, with no atom moved and the spins started along c. All the others leave it out.", "The hull is built from a list of measured and predicted phases of these elements, in the same method. Most of those were relaxed by a learned potential and then loosely by DFT, which in a few left the potential's cell as it was.", "In our tests the cohesive energies of 22 transition metals missed by 0.4 eV per atom on average, and a compound carries its elements' errors in proportion.", "The states at the Fermi level are averaged over about 0.1 eV.", "A label such as Sr1 counts that element's sites, in the structure's order.", "Our list of phases has no other structure of this formula, so none was compared.", "r²SCAN+rVV10 can give a metal moments that are too large, or that the real one lacks, and can choose the wrong order."], "caution": "Some of these results are doubtful; see the notes after them.", "structure": {"cell": {"a": 4.248, "b": 20.368, "c": 13.264}, "sites": [["Sr", "4a", 0, 0.1109, 0], ["Sr", "4a", 0, 0.1178, 0.3648], ["Mn", "4a", 0, 0.2279, 0.631], ["Ga", "4a", 0, 0.4301, 0.2139], ["Te", "4a", 0, 0.0459, 0.6024], ["Te", "4a", 0, 0.2772, 0.9928], ["Te", "4a", 0, 0.3032, 0.2614], ["Te", "4a", 0, 0.3593, 0.678], ["Te", "4a", 0, 0.4894, 0.385]], "relaxed_in": "r²SCAN+rVV10", "before_relaxation": {"source": "a calculated one from the Alexandria database", "space_group": "Cmc2_1", "cell": {"a": 4.269, "b": 20.608, "c": 13.501}, "sites": [["Sr", "4a", 0, 0.1079, 0], ["Sr", "4a", 0, 0.117, 0.3596], ["Mn", "4a", 0, 0.2311, 0.6164], ["Ga", "4a", 0, 0.4275, 0.2049], ["Te", "4a", 0, 0.0467, 0.5929], ["Te", "4a", 0, 0.2727, 0.9814], ["Te", "4a", 0, 0.2995, 0.2415], ["Te", "4a", 0, 0.3592, 0.6742], ["Te", "4a", 0, 0.4871, 0.3761]]}}, "values": {"formation_energy_eV_per_atom": -1.083, "energy_above_hull_meV_per_atom": 70, "cohesive_energy_eV_per_atom": 3.63, "band_gap_eV": 0.0, "states_at_fermi_level_per_eV_per_atom": 0.16, "unenhanced_sommerfeld_coefficient_mJ_per_K2_per_mol_of_atoms": 0.37, "density_g_per_cm3": 5.43, "volume_Å3_per_atom": 31.88, "magnetic_order": "ferromagnetic", "kind_of_order_is_decided_in_this_method": false, "net_moment_μB_per_formula_unit": 4.01, "formation_energy_with_spin_orbit_eV_per_atom": -1.077, "band_gap_with_spin_orbit_eV": 0.0, "states_at_fermi_level_with_spin_orbit_per_eV_per_atom": 0.18, "dimensions_of_bonding": 3, "is_polar": true, "nearest_neighbours_Å": {"Ga–Te": 2.57, "Mn–Te": 2.75, "Sr–Te": 3.23}, "neighbours": {"Sr1": "8 Te (6 at 3.23 to 3.47 and 2 at 4.19 Å)", "Sr2": "8 Te (7 at 3.30 to 3.47 and 1 at 4.02 Å) [1 more Te at 4.82 Å]", "Mn": "5 Te (1 at 2.75 and 4 at 2.81 Å) [MnTe₅ square pyramid]", "Ga": "4 Te (1 at 2.57, 2 at 2.63 and 1 at 2.66 Å) [GaTe₄ tetrahedron, angles 104 to 114°]", "Te1": "2 Ga at 2.63 Å (107° apart) and 2 Sr at 3.47 Å", "Te2": "2 Mn at 2.81 Å (98° apart) and 3 Sr (1 at 3.39 and 2 at 3.46 Å)", "Te3": "1 Ga at 2.66 Å, 2 Mn at 2.81 Å and 3 Sr (1 at 4.02 and 2 at 4.19 Å)", "Te4": "1 Mn at 2.75 Å and 4 Sr (2 at 3.23 and 2 at 3.30 Å)", "Te5": "1 Ga at 2.57 Å and 4 Sr (2 at 3.32 and 2 at 3.38 Å)"}, "lowest_mixture_of_other_formulas": [{"formula": "SrGa2Te4", "space_group": "Cccm", "share_of_atoms": 0.389, "formation_energy_eV_per_atom": -0.876, "structure_is_from": "the Materials Project"}, {"formula": "SrTe", "space_group": "Fm-3m", "share_of_atoms": 0.333, "formation_energy_eV_per_atom": -2.04, "structure_is_from": "the Materials Project"}, {"formula": "MnTe2", "space_group": "P-3m1", "share_of_atoms": 0.167, "formation_energy_eV_per_atom": -0.41, "structure_is_by_analogy": true}, {"formula": "MnTe", "space_group": "P4/nmm", "share_of_atoms": 0.111, "formation_energy_eV_per_atom": -0.568, "structure_is_from": "our own calculations"}], "energy_above_that_mixture_meV_per_atom": 70}, "notes_on_the_results": {"notes": ["Through its 8 Te, Sr1 shares faces with 3 Sr, edges with 3 Sr, 3 Mn and 2 Ga, and corners with 4 Sr, 2 Mn and 2 Ga. Through its 8 Te, Sr2 shares faces with 3 Sr, edges with 3 Sr and 3 Mn, and corners with 4 Sr, 2 Mn and 5 Ga. Through its 5 Te, Mn shares edges with 6 Sr and 2 Mn, and corners with 4 Sr and 2 Ga. Through its 4 Te, Ga shares edges with 2 Sr, and corners with 7 Sr, 2 Mn and 2 Ga (Ga–Te–Ga 107°).", "The formation energy is relative to fcc Sr (ferromagnetic in r²SCAN+rVV10, unlike the real metal; the moments lower that metal by about 8 meV per Sr atom), antiferromagnetic δ-Mn (lower in r²SCAN+rVV10 than its usual form), α-Ga and trigonal Te.", "The MnTe₂ in the mixture lies 5 meV per atom below a measured form, which is in space group Pa-3 (COD 1011352).", "The MnTe in the mixture lies 12 meV per atom below its usual form, which is in space group P6_3/mmc (COD 1537607).", "The magnetic order is undecided, since the lowest states are too close to rank with confidence.", "It has no gap, as the valence and conduction bands overlap, by at least 0.53 eV.", "With spin–orbit coupling it has no gap, as the valence and conduction bands, of both spins together, overlap by at least 0.49 eV. Without it there is none, as they overlap by at least 0.53 eV. The two overlaps come from different k-points, so a change in them needn't all be the coupling's."], "on_the_method": {"known_error": "On compounds with a large volume per atom in our tests, it missed measured formation enthalpies by 0.06 eV per atom and volumes by 1.7% on average. Its competing phases and elements may have used any of our builds. Put on one zero, their energies agreed within 0.13 meV per atom in nine of ten, but about one magnetic run in fifty ended in another state."}}, "run_times": {"relaxation_and_ground_state": ["The learned potential PET-OMat, first guess at the structure, which DFT may not use (18 atoms): 7 s on 4 vCPUs (Intel Xeon).", "r²SCAN+rVV10 single point (18 atoms, 20 k-points, spin-polarised): 36 s on 4 vCPUs (AMD EPYC).", "r²SCAN+rVV10 single point, 11 runs (spin-polarised): from 24 s (18 atoms, 80 k-points, light settings) to 5.2 min (72 atoms, 40 k-points, light settings) on 16 vCPUs (AMD EPYC), summing to 15 min.", "r²SCAN+rVV10 relaxation (18 atoms, 81 k-points, spin-polarised, 7 steps): 80 s on 16 vCPUs (AMD EPYC).", "r²SCAN+rVV10 single point with band energies, 4 runs (18 atoms, 160 k-points, spin-polarised): from 67 s (bands at 5 k-points) to 3.0 min (bands at 98 k-points) on 16 vCPUs (AMD EPYC), summing to 6.8 min.", "r²SCAN+rVV10 single point with density of states (18 atoms, 60 k-points, 480-point k-mesh for the density of states, spin-polarised): 86 s on 16 vCPUs (AMD EPYC).", "r²SCAN+rVV10+SOC single point with density of states (18 atoms, 60 k-points, 480-point k-mesh for the density of states): 3.1 min on 16 vCPUs (AMD EPYC).", "r²SCAN+rVV10+SOC single point with band energies (18 atoms, 60 k-points, bands at 18 k-points): 78 s on 16 vCPUs (AMD EPYC).", "Together these used 7.8 vCPU-hours."]}}